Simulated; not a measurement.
{"formula": "Cd0.75Mn0.25Se", "space_group": "P6_3mc", "property": "random alloy", "of": {"alloy": "Cd1-xMnxSe", "x": 0.25}, "method": {"name": "r²SCAN+rVV10 on a special quasirandom cell of 64 atoms, at 0 K and without the entropy of mixing; the gap is HSE06's without spin–orbit coupling, from that cell's highest filled level to its lowest empty one", "program": "The DFT code, and icet 4.0 for the arrangement", "known_error": "In our tests on eight chalcogenides of divalent manganese, HSE06 missed the measured gap by 0.3 eV on average, and was about 1 eV too narrow in the one oxide."}, "notes": ["The gap is that of one small arrangement, whose outermost levels may lie on a few atoms, so it can differ in a larger cell.", "The cell's spins were started in the antiferromagnetic order that was found for MnSe. No other start was tried, so a lower state may exist, and a real alloy's spins may be disordered. The mixing energy is taken from each end member's own lowest state, which for CdSe has no moments.", "Without a U, r²SCAN's gap in a compound with moments on an open d shell can be several times too narrow, or missing.", "r²SCAN+rVV10 can choose the wrong magnetic order for an end member, or give one to a crystal that really has none.", "The distances are means over each shared site's 4 nearest atoms.", "The formation energy is relative to hcp Cd, antiferromagnetic δ-Mn (lower in r²SCAN+rVV10 than its usual form) and trigonal Se."], "structure": {"cell": {"a": 4.266, "c": 6.969}, "sites": [[{"Cd": 0.75, "Mn": 0.25}, "2b", "1/3", "2/3", 0], ["Se", "2b", "1/3", "2/3", 0.3752]], "relaxed_in": "r²SCAN+rVV10", "starting_structure": "one between the relaxed CdSe and MnSe, both begun in the structure of CdSe, which is a measured one from the Crystallography Open Database"}, "values": {"band_gap_eV": 1.95, "mixing_energy_meV_per_atom": 3.8, "interaction_parameter_eV_per_shared_site": 0.041, "formation_energy_eV_per_atom": -0.767, "net_spin_moment_μB_per_atom": 0.0, "mean_sizes_of_spin_moments_in_atomic_spheres_μB": {"Mn": 4.28}, "density_g_per_cm3": 5.35, "volume_Å3_per_atom": 27.46, "volume_above_vegards_law_percent": 0.1, "mean_nearest_neighbour_distances_Å": {"Cd–Se": 2.64, "Mn–Se": 2.53}}, "ground_state": {"method": "r²SCAN+rVV10", "program": "dft", "energy_above_hull_meV_per_atom": 11}, "notes_on_the_results": {"notes": ["Among measured and predicted phases the hull is of CdSe (P6_3mc) and MnSe (P6_3/mmc), and lies 7 meV per atom below the end members in this structure, from which the mixing energy is taken.", "The search for the arrangement kept half of the Mn atoms on the sites of each direction of spin, as a random alloy has them on average.", "The structure is the supercell's average, in CdSe's symmetry, and the atoms lie up to 0.14 Å from its sites. A learned potential took the relaxation's first steps, and DFT finished it.", "Another structure of this formula, one from Alexandria in space group Pmn2_1, is level with the crystal, and has nearly the same volume."]}, "run_times": {"this_property": ["r²SCAN+rVV10 single point, 2 runs (4 atoms): 6 s (486 k-points) and 10 s (108 k-points, spin-polarised) on 4 vCPUs (AMD EPYC).", "r²SCAN+rVV10 single point (64 atoms, 3×3×3 k-mesh, spin-polarised): 13 min on 16 vCPUs (Intel Xeon).", "r²SCAN+rVV10 relaxation (4 atoms, 108 k-points, 5 steps): 6 s on 4 vCPUs (AMD EPYC 9R45).", "r²SCAN+rVV10 relaxation (64 atoms, 8 k-points, spin-polarised, 4 steps): 8.7 min on 16 vCPUs (Intel Xeon).", "r²SCAN+rVV10 single point with band energies, 2 runs (4 atoms, 108 k-points): 7 s (bands at 3 k-points) and 12 s (bands at 64 k-points) on 4 vCPUs (Intel Xeon).", "r²SCAN+rVV10 single point with band energies, 2 runs (64 atoms, 3×3×3 k-mesh, spin-polarised): 19 min (bands at 7 k-points) and 28 min (bands at 52 k-points) on 16 vCPUs (Intel Xeon).", "The learned potential PET-OMat, first guess at the structure, which DFT may not use (4 atoms): 9 s on 4 vCPUs (AMD EPYC).", "r²SCAN+rVV10 single point, 11 runs (spin-polarised): from 7 s (4 atoms, 144 k-points, light settings) to 27 s (8 atoms, 192 k-points) on 4 vCPUs (AMD EPYC), summing to 2.3 min.", "r²SCAN+rVV10 relaxation (4 atoms, 245 k-points, spin-polarised, 5 steps): 16 s on 4 vCPUs (AMD EPYC).", "r²SCAN+rVV10 relaxation (8 atoms, 48 k-points, spin-polarised, 5 steps): 9 s on 16 vCPUs (AMD EPYC).", "r²SCAN+rVV10 single point with band energies, 3 runs (8 atoms, 192 k-points, spin-polarised): from 9 s (bands at 7 k-points) to 15 s (bands at 78 k-points) on 16 vCPUs (AMD EPYC), summing to 36 s.", "The learned potential PET-OMat, relaxations of the shaken end members, with the choice of their supercell (64 atoms): 28 s on 4 vCPUs (AMD EPYC).", "icet and the learned potential PET-OMat, search for a special quasirandom structure, and its relaxation to start DFT from, 2 runs (64 atoms): 29 to 34 s each on 4 vCPUs (AMD EPYC).", "HSE06 single point (64 atoms, 4 k-points, spin-polarised): 4.5 min on 32 vCPUs (Intel Xeon).", "Together these used 21 vCPU-hours.", "Its runs, timed or not, include those on its pure end members."]}}